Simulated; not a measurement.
{"formula": "Ba2YS3", "space_group": "C2/m", "property": "optical response and colour of a metal", "method": {"name": "r²SCAN+rVV10", "program": "dft", "known_error": "In our tests on 21 metals, its reflectance near 633 nm missed the measured one by 4 percentage points in the median, but by 19 to 28 in copper, TiN and AuAl₂, and in an earlier test by 38 in VN."}, "notes": ["The spectrum is that of independent particles, without local fields or spin–orbit coupling. The free electrons' damping isn't calculated, but taken as 0.1 eV. The transitions between bands are smeared by 0.1 eV, and their lifetimes, which would smooth peaks and dips, are left out.", "A reflectance is a flat surface's at normal incidence, and the colour is that of its mirror reflection in daylight. They and ε are means over polarisations. The film is free-standing and has that mean ε, and the sunlight is AM1.5G. The sphere is far smaller than the wavelength, and a value for a range is a mean over photon energy. The dip is the lowest clear local minimum from 390 to 750 nm, and its place is only rough.", "The lowest plasmon is taken as the first energy at which ε₁ rises through zero with an ε₂ under 2, or under 5 if that zero is sharp. The strongest peak of energy loss can lie far higher."], "values": {"unscreened_plasma_energy_of_free_electrons_eV": 3.36, "polarisation_of_plasmon_and_onset": "none, as they are those of the mean ε", "lowest_plasmon_eV": 1.67, "interband_onset_eV": null, "width_of_clear_window_above_plasmon_eV": 1.85, "reflectance_percent": {"450 nm": 11, "550 nm": 6, "633 nm": 2, "650 nm": 1}, "permittivity_at_633_nm": {"ε1": 1.6, "ε2": 0.37}, "dip_in_reflectance": {"wavelength_nm": 670, "reflectance_percent": 1}, "interband_ε2": {"0.5 eV": 7.4, "0.75 eV": 2.1, "1 eV": 1.2, "1.25 eV": 0.73, "1.5 eV": 0.41, "2 eV": 0.22, "3 eV": 0.36, "5 eV": 3.7}, "colour_CIELAB": {"L*": 29, "a*": -6, "b*": -19, "C*": 20}, "sunlight_absorbed_by_an_opaque_piece_percent": 61, "daylight_through_a_10_nm_film_percent": 96, "width_of_hyperbolic_range_eV": 0.0, "absorption_of_a_small_sphere_in_water_um2_per_um3": {"400 to 700 nm": 2.2, "700 to 1350 nm": 34}, "mean_interband_ε2_from_800_to_2500_nm": 1.7}, "structure": {"cell": {"a": 7.355, "b": 12.73, "c": 7.515, "beta": 109.11}, "sites": [["Ba", "2a", 0, 0, 0], ["Ba", "2d", 0, 0.5, 0.5], ["Ba", "4g", 0, 0.34, 0], ["Y", "4h", 0, 0.1677, 0.5], ["S", "4i", 0.2125, 0, 0.7151], ["S", "8j", 0.2461, 0.1798, 0.2784]], "relaxed_in": "r²SCAN+rVV10", "starting_structure": "a guess, made by putting other elements into a known structure and scaling its cell"}, "ground_state": {"method": "r²SCAN+rVV10", "program": "dft", "energy_above_hull_meV_per_atom": 37, "magnetic_order": "none"}, "notes_on_the_results": {"notes": ["With the transitions between bands, the lowest plasmon lies at 1.67 eV, where the mean ε₁ rises through zero and ε₂, with the free electrons' part, is 0.53.", "The mean ε₂ of the transitions between bands is already over 1 at 0.3 eV, the lowest energy that is looked at, so no onset is given. But it falls under 1 higher up. Counting only energies below 5 eV, it stays there longest from 1.09 eV, and that stretch ends at 3.52 eV. It stays under 1 from the plasmon up to 3.52 eV, which is a clear window of 1.85 eV.", "Between 0.5 and 5 eV, a small sphere of it in water absorbs with its most prominent peak at 1.31 eV, where its cross-section for each volume is 123 μm² per μm³ and ε is −3.4 + 0.86i for the polarisation that absorbs most. The sphere's plasmon needs ε₁ near −3.5 and a small ε₂."]}, "run_times": {"this_property": ["r²SCAN+rVV10 single point with independent-particle optics (12 atoms, 192 k-points, 172 bands, k·p interpolation between the k-points): 68 s on 16 vCPUs (AMD EPYC)."]}}